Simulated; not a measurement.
{"material": "Fm-3m Ir₂P(110) on R3m NiS(02-21)", "family": "joints between two conductors", "design": {"substrate": "NiS", "film": "Ir2P", "fit": 1}, "method": "One abrupt interface between two stoichiometric slabs in vacuum, at 0 K, with the film strained to the substrate. Indices are on the axes of each space group's standard setting. Each crystal was relaxed beforehand in r²SCAN+rVV10 in VASP. The learned potential PET-MAD ranked its faces and endings, and with D3 chose the arrangement, and but for magnetic metals and some other magnets set the film's thinning and inner displacements and each slab's far face, which DFT holds as they are. r²SCAN+rVV10 in our DFT code (PAW, 480 eV, dipole correction) relaxed up to 6 Å on each side of the interface, and the same atoms of each slab alone, for up to three pairs of endings. The values are those of the pair with the highest work of separation less the cost of its two cuts, which is the potential's less what the bare slabs gain in DFT.", "check_against_measurements": {"summary": "The works were compared with published values for 30 pairs. The 6 pairs of solid elements, whose values rest on estimated surface energies, were 0.27 J/m² off (root mean square), but the 24 of a metal on a carbide, nitride or boride, mostly measured as liquid drops and then raised by 28% (the median by which the solid metals' calculated surface energies exceed their liquids' measured surface tensions), were 1.3 J/m² too high on average, and their differences hardly beat predicting none (1.15 against 1.26 J/m²). The work functions of 41 faces, nearly all of elements, were 0.31 eV off, and 0.11 eV too low on average. Works between other compounds, and the distance, are unchecked. About a fifth of the library was added after this comparison: most of its magnets, ordered alloys and semimetals, every crystal of over 24 atoms, and those with Pr, Nd or a noble gas.", "properties": {"work of separation": {"bar": "missed, with an error in a change of 1.18 J/m², against a bar of 0.45 and 1.44 for predicting no change", "least_change_taken_as_resolved": "1.45 J/m²"}, "contact potential": {"bar": "missed, with an error in a change of 0.41 eV, against a bar of 0.30 and 0.82 for predicting no change", "least_change_taken_as_resolved": "0.45 eV"}}}, "warnings": ["Nothing tests how far the two crystals would react in time, or whether this interface could be grown. Other faces, endings or oxygen contents can give very different values."], "substrate": {"formula": "NiS", "space_group": "R3m", "lattice_lengths_A": [9.471, 9.471, 3.118], "face": "(02-21)", "cells_in_the_ending": 1, "outer_planes_before_relaxing": "Ni, S₂ at 0.9 Å, Ni₂ at 1.2 Å, S at 1.7 Å", "on_the_relaxed_bare_face": "each element's outermost atom lies at a depth of 0.0 Å for S and 0.6 Å for Ni", "bare_work_function_eV": 5.33}, "film": {"formula": "Ir2P", "space_group": "Fm-3m", "lattice_lengths_A": [5.531, 5.531, 5.531], "face": "(110)", "cells_in_the_ending": 1, "outer_planes_before_relaxing": "Ir₂P, Ir₂P at 2.0 Å", "on_the_relaxed_bare_face": "each element's outermost atom lies at a depth of 0.0 Å for P and 0.0 Å for Ir", "note": "The lattice lengths are the unstrained crystal's, and the bare levels the strained film's.", "bare_work_function_eV": 5.14}, "fit": "3 cells of Ir₂P(110) on 2 of NiS(02-21), with [1-1-2] along [01-1-4], in 65.1 Å² and 114 atoms; the film is strained by +1.4% and −1.1% in the plane and +0.2% along its normal", "values": {"work_of_separation_J_per_m2": 2.38, "shortest_distance_across_A": 2.29, "contact_potential_eV": -0.19}, "standard_errors": {}, "definitions": {"work_of_separation_J_per_m2": "The energy to part the interface into two relaxed slabs, with the film still strained.", "shortest_distance_across_A": "The shortest distance between an atom of the substrate and one of the film.", "contact_potential_eV": "The film's work function less the substrate's, on the bare faces that join."}, "search": ["the learned potential PET-MAD, with D3's dispersion, relaxed 32 placings, and has a work of separation of 2.39 J/m² for this one", "NiS ends, before relaxing and in one cell of its face, in Ni, S₂ at 0.9 Å, Ni₂ at 1.2 Å, S at 1.7 Å", "Ir₂P ends, before relaxing and in one cell of its face, in Ir₂P, Ir₂P at 2.0 Å"], "other_endings": [], "bonding": "shortest distance across 2.29 Å (Ir–S, the film's atom first); contacts within 1.17 times their covalent radii and 0.7 Å of both atoms' shortest: Ir–S 6.1 per nm² at 2.29–2.35 Å, P–Ni 1.5 per nm² at 2.29 Å, Ir–Ni 10.8 per nm² at 2.44–2.84 Å", "structure": {"cell_A": [[4.033, 5.561, 0.0], [-7.667, 5.561, 0.0], [0.0, 0.0, 35.84]], "symbols": "S Ni Ni S S Ni S Ni Ni S S Ni S Ni Ni S S Ni S Ni Ni S S Ni S Ni Ni S S Ni S Ni Ni S S Ni S Ni Ni S S Ni S Ni Ni S S Ni S Ni Ni S S Ni S Ni Ni S S Ni Ir Ir P Ir Ir P Ir Ir P Ir Ir P Ir Ir P Ir Ir P Ir Ir P Ir Ir P Ir Ir P Ir Ir P Ir Ir P Ir Ir P Ir Ir P Ir Ir P Ir Ir P Ir Ir P Ir Ir P Ir Ir P", "substrate_atoms": 60, "positions_from_the_learned_potential_A": [[-6.0, 7.85, 6.62], [-0.29, 1.72, 7.24], [-5.94, 5.82, 7.25], [-1.13, 3.74, 7.18], [-3.76, 5.65, 7.17], [-5.03, 9.19, 8.07], [0.63, 0.87, 9.04], [-3.25, 5.75, 9.39], [-1.19, 4.26, 9.39], [-4.1, 7.8, 9.73], [1.03, 4.09, 9.73], [-6.14, 7.67, 10.65], [-4.07, 10.51, 11.38], [1.54, 4.25, 11.91], [-4.11, 8.35, 11.91], [-5.17, 6.29, 12.21], [-0.08, 2.6, 12.21], [-7.23, 6.16, 13.1], [-5.12, 9.01, 13.89], [0.46, 2.76, 14.36], [-5.21, 6.82, 14.4], [-0.28, 4.83, 14.71], [-3.0, 6.64, 14.71], [3.37, 4.72, 15.56], [1.34, 2.0, 16.33], [-2.45, 6.95, 16.81], [-0.39, 5.33, 16.87], [-3.17, 8.93, 17.47], [1.81, 5.32, 17.21], [2.31, 3.29, 17.8], [-0.15, 7.85, 6.62], [-2.11, 7.28, 7.24], [-0.09, 5.82, 7.25], [-2.95, 9.3, 7.18], [2.09, 5.65, 7.17], [-3.21, 3.63, 8.07], [-1.19, 6.43, 9.04], [2.6, 5.75, 9.39], [-3.01, 9.82, 9.39], [-2.28, 2.24, 9.73], [-4.82, 4.09, 9.73], [-0.29, 7.67, 10.65], [-2.26, 4.95, 11.38], [-4.31, 4.25, 11.91], [-2.29, 2.78, 11.91], [0.68, 6.29, 12.21], [-1.9, 8.16, 12.21], [-1.38, 6.16, 13.1], [-3.34, 3.48, 13.86], [-1.4, 8.3, 14.38], [0.67, 6.87, 14.35], [-6.26, 4.79, 14.76], [-1.16, 1.14, 14.7], [-2.3, 4.68, 15.4], [-0.38, 7.53, 16.31], [-0.69, 1.31, 16.89], [-6.29, 5.39, 16.92], [-1.51, 3.4, 17.25], [-4.13, 5.76, 17.56], [-3.63, 3.73, 17.25], [-1.69, 6.01, 29.21], [0.88, 6.93, 29.21], [-2.42, 3.69, 29.22], [-3.73, 3.22, 27.29], [-1.12, 4.15, 27.29], [-0.41, 6.47, 27.33], [-0.5, 2.3, 25.35], [-4.34, 5.08, 25.35], [-2.42, 3.69, 25.34], [-3.72, 3.21, 23.41], [-1.11, 4.15, 23.38], [-0.4, 6.46, 23.42], [-0.51, 2.29, 21.41], [0.9, 6.92, 21.48], [-2.4, 3.68, 21.41], [-3.8, 3.2, 19.6], [-1.11, 4.17, 19.39], [-0.44, 6.5, 19.58], [-2.9, 9.72, 29.21], [-4.36, 5.07, 29.21], [-3.64, 7.4, 29.22], [-4.94, 6.93, 27.29], [-2.33, 7.86, 27.29], [-5.65, 4.62, 27.33], [-1.72, 6.0, 25.35], [2.11, 3.23, 25.35], [-3.64, 7.4, 25.34], [-4.95, 6.94, 23.4], [-2.33, 7.86, 23.39], [-5.65, 4.62, 23.44], [-1.73, 5.99, 21.43], [-4.33, 5.08, 21.52], [-3.64, 7.39, 21.41], [-4.89, 6.86, 19.47], [-2.36, 7.88, 19.4], [-5.67, 4.61, 19.7], [-0.48, 2.3, 29.21], [2.1, 3.22, 29.21], [2.82, 5.55, 29.22], [1.51, 5.07, 27.29], [0.09, 0.45, 27.29], [0.8, 2.76, 27.33], [-2.93, 9.71, 25.35], [0.9, 6.93, 25.35], [2.82, 5.54, 25.34], [1.52, 5.06, 23.39], [0.1, 0.46, 23.38], [0.81, 2.77, 23.4], [-2.97, 9.7, 21.47], [2.1, 3.22, 21.41], [2.82, 5.57, 21.39], [1.52, 5.14, 19.46], [0.14, 0.49, 19.37], [0.85, 2.74, 19.5]], "relaxed_positions_A": [[-6.0, 7.85, 6.62], [-0.29, 1.72, 7.24], [-5.94, 5.82, 7.25], [-1.13, 3.74, 7.18], [-3.76, 5.65, 7.17], [-5.03, 9.19, 8.07], [0.63, 0.87, 9.04], [-3.25, 5.75, 9.39], [-1.19, 4.26, 9.39], [-4.1, 7.8, 9.73], [1.03, 4.09, 9.73], [-6.14, 7.67, 10.65], [-4.07, 10.51, 11.38], [1.54, 4.25, 11.91], [-4.11, 8.35, 11.91], [-5.17, 6.29, 12.21], [-0.08, 2.6, 12.21], [-7.23, 6.16, 13.1], [-5.13, 9.01, 13.94], [0.46, 2.75, 14.38], [-5.21, 6.82, 14.41], [-0.3, 4.82, 14.71], [-3.01, 6.65, 14.73], [3.35, 4.71, 15.6], [1.35, 1.99, 16.37], [-2.45, 6.92, 16.84], [-0.43, 5.3, 16.88], [-3.18, 8.92, 17.46], [1.79, 5.31, 17.24], [2.31, 3.26, 17.87], [-0.15, 7.85, 6.62], [-2.11, 7.28, 7.24], [-0.09, 5.82, 7.25], [-2.95, 9.3, 7.18], [2.09, 5.65, 7.17], [-3.21, 3.63, 8.07], [-1.19, 6.43, 9.04], [2.6, 5.75, 9.39], [-3.01, 9.82, 9.39], [-2.28, 2.24, 9.73], [-4.82, 4.09, 9.73], [-0.29, 7.67, 10.65], [-2.26, 4.95, 11.38], [-4.31, 4.25, 11.91], [-2.29, 2.78, 11.91], [0.68, 6.29, 12.21], [-1.9, 8.16, 12.21], [-1.39, 6.16, 13.08], [-3.35, 3.47, 13.89], [-1.38, 8.29, 14.38], [0.65, 6.85, 14.36], [-6.27, 4.78, 14.76], [-1.17, 1.13, 14.71], [-2.34, 4.67, 15.4], [-0.39, 7.51, 16.31], [-0.7, 1.29, 16.91], [-6.34, 5.39, 16.94], [-1.51, 3.37, 17.28], [-4.15, 5.72, 17.6], [-3.63, 3.71, 17.24], [-1.7, 6.01, 29.27], [0.88, 6.92, 29.27], [-2.43, 3.69, 29.28], [-3.74, 3.21, 27.34], [-1.12, 4.15, 27.34], [-0.41, 6.46, 27.38], [-0.51, 2.29, 25.41], [-4.35, 5.08, 25.41], [-2.43, 3.69, 25.39], [-3.72, 3.21, 23.46], [-1.1, 4.15, 23.42], [-0.41, 6.46, 23.46], [-0.54, 2.26, 21.42], [0.87, 6.91, 21.52], [-2.41, 3.68, 21.48], [-3.78, 3.22, 19.62], [-1.11, 4.17, 19.39], [-0.45, 6.5, 19.62], [-2.91, 9.71, 29.27], [-4.37, 5.07, 29.27], [-3.64, 7.39, 29.28], [-4.95, 6.92, 27.34], [-2.34, 7.86, 27.34], [-5.66, 4.61, 27.38], [-1.72, 6.0, 25.41], [2.11, 3.22, 25.41], [-3.64, 7.39, 25.39], [-4.95, 6.94, 23.45], [-2.32, 7.86, 23.44], [-5.66, 4.61, 23.49], [-1.77, 5.99, 21.46], [-4.36, 5.07, 21.58], [-3.66, 7.39, 21.47], [-4.86, 6.84, 19.5], [-2.37, 7.88, 19.4], [-5.68, 4.6, 19.77], [-0.49, 2.3, 29.27], [2.09, 3.22, 29.27], [2.81, 5.54, 29.28], [1.51, 5.07, 27.34], [0.09, 0.44, 27.34], [0.8, 2.76, 27.38], [-2.93, 9.71, 25.41], [0.89, 6.93, 25.41], [2.81, 5.54, 25.39], [1.52, 5.05, 23.43], [0.1, 0.46, 23.44], [0.8, 2.76, 23.44], [-3.01, 9.69, 21.51], [2.07, 3.2, 21.44], [2.8, 5.55, 21.45], [1.53, 5.15, 19.51], [0.14, 0.46, 19.34], [0.82, 2.71, 19.53]], "largest_force_eV_per_A": 0.044}, "run_times": ["structure search with the learned potential PET-MAD and D3 (114 atoms): 200 s on 16 vCPUs (AMD EPYC).", "r²SCAN+rVV10 relaxation of a slab in our DFT code, 3 runs (54 to 114 atoms): 36 to 143 s each on 16 vCPUs (Intel Xeon).", "r²SCAN+rVV10 single point of a slab in our DFT code, 3 runs (54 to 114 atoms): 43 to 291 s each on 16 vCPUs (AMD EPYC, Intel Xeon)."]}